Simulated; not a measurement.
{"property": "binding of a point defect to a dislocation", "host": "Si", "host_structure": "diamond-cubic", "dislocation": "90° Shockley partial", "burgers_vector": "1/6⟨112⟩, 2.22 Å long", "line": "⟨110⟩", "glide_plane": "{111}", "form": "glide set, with the single-period reconstruction, which in r²SCAN lies 0.06 eV/Å above the lowest form found", "defect": "interstitial Al", "series": ["Interstitials at the 90° Shockley partial (single period) in Si, by defect", "Interstitial Al at the dislocations of Si, by dislocation", "Interstitial Al at the 90° Shockley partial (single period) in diamond-cubic elements, by host"], "definition": "The defect's energy in the perfect crystal less that at its best place found at the core, each over the same cell without it, so that a positive value means attraction. The defect is defined by the atoms added and removed, and may take any shape. The main value has the Fermi level at the middle of each method's own gap, and on each side the charge that HSE06 makes stable there, among those found. The cores' own bands keep their filling.", "cell": "A periodic cell of 576 atoms, 15.4 Å long along the line, has two straight dislocations of opposite sign, joined by a ribbon of intrinsic stacking fault. Each lies 19 Å from the nearest other, and the cell was strained to cancel its mean stress, except along the line. One dislocation takes the defect.", "method": "Plane-wave PAW DFT in our DFT code, at 0 K, with no vibrations or spin–orbit coupling. Every run has a cutoff of 330 eV (the middle of its fade, and below the program's default for many elements) and Gaussian smearing of 0.01 eV. r²SCAN relaxed the structures, at its own lattice. The values in HSE06 and a dielectric-dependent r²SCAN hybrid (8.5% exact exchange, which is 1/ε∞ in r²SCAN) are single points on those. Each supercell's energy follows our DFT code's search for lower electronic states, magnetic ones included. The reference is a perfect supercell of 576 atoms with the same length along the line. Forces are under 0.02 eV/Å, at the k-point (¼, ¼, ¼). Charged cells have Kumagai and Oba's correction, with r²SCAN's static permittivity (a mean of 11.7), and the two cells are aligned by the potential at the atoms farthest from the cores. A charge counts only where our own test finds its carriers bound to the defect, and not spread through the cell or along a core. A carrier that only a hybrid's own relaxation would trap is missed.", "search": "At the core the learned potential PET-MAD made 96 relaxations, from unlike hollows and other places and from random leaps. At each charge of the main search another learned potential relaxed 76 starts. In 128 more in all, the interstitial had changed places with a near atom. DFT relaxed 26 structures: the lowest of those, and at other charges its own lowest, and some for their likeness to the crystal's best. The perfect crystal was searched likewise, with 13 in DFT.", "known_errors": "This kind of calculation missed its small check against measurements. In Si, r²SCAN binds neutral O 44% and neutral B 90% more strongly than measured, and neutral Au 53% more weakly, though measurements average over sites. A weaker check of sites, mostly against images of nitride alloys, passed with 9 of 10: in eight cases in GaN, AlN and diamond (four from one experiment) r²SCAN puts the solute on the observed side of the core, as its size alone would, and in GaN it picks the dislocation that gathers more Al, but not the one that gathers more Mg. Binding energies in other hosts, and the charge levels, are unchecked. In 15 repeats, a cell with 1.8 times the atoms changed r²SCAN's binding by 0.025 eV (3%) on average, and by up to 0.08 eV (20%) for a charged dopant in GaAs. In 5, a longer line changed it by 0.016 eV (1%) on average. In 29 random cases, two searches from different seeds, one twice as wide and neither with exchanges of atoms, gave main values within 0.05 eV in 25. For a vacancy and an interstitial in SiC they differed by 0.6 and 0.7 eV (19 and 66%). In 6 cases the energy at some charge differed by over 0.1 eV, so the other charges and the levels are less sure. On 67 bindings in 14 semiconductors, r²SCAN in VASP differed by 0.024 eV (2%) on average, and at most by 0.18 eV (43%), for Cu in InP. That leaves out five in which VASP ended in another spin state, and those in which it gave no value. In 58 tests of r²SCAN, PBEsol and RPBE on small cells, these settings gave forces within 0.5% of those at 600 eV with the default cores.", "doubts": ["Some of these results are doubtful; see the notes after them."], "charge": {"at_the_core": 1, "in_the_perfect_crystal": 1}, "binding_energy_eV": {"r²SCAN": 0.92, "HSE06": 1.01, "dielectric-dependent r²SCAN hybrid": 0.95}, "by_charge": {"+3": {"r²SCAN at the core": "leaves holes in a band", "r²SCAN in the perfect crystal": "leaves holes in a band"}, "+2": {"r²SCAN at the core": "10 Si at 2.50–2.88 Å, 1.0 μB, but not stable while the clean core is neutral, so the core itself may hold these carriers", "r²SCAN in the perfect crystal": "10 Si at 2.48–2.77 Å, 1.0 μB"}, "+1": {"r²SCAN at the core": "10 Si at 2.61–3.08 Å, 0.0 μB", "r²SCAN in the perfect crystal": "10 Si at 2.48–2.77 Å, 0.0 μB", "binding_eV": {"r²SCAN": 0.92, "HSE06": 1.01}}, "0": {"r²SCAN at the core": "5 Si at 2.40–2.63 Å, 1.0 μB", "r²SCAN in the perfect crystal": "7 Si at 2.37–2.84 Å, 1.0 μB, and metastable, as freeing carriers to a band gains 0.63 eV"}, "−1": {"r²SCAN at the core": "5 Si at 2.41–2.61 Å, 0.0 μB", "r²SCAN in the perfect crystal": "7 Si at 2.39–2.76 Å, 0.0 μB, and metastable, as freeing carriers to a band gains 0.60 eV"}, "−3": {"r²SCAN at the core": "leaves electrons in a band", "r²SCAN in the perfect crystal": "not calculated"}}, "charge_levels": {"about": "Transitions between the charges that count, in eV above the perfect crystal's valence edge, so with no shallow, hydrogen-like ones. HSE06 has only the charges that r²SCAN makes stable in or near its gap, at the core or in the crystal. The core's are given only within the window in which the clean core stays neutral, as judged by the clean array's bands and by opening a bond to trap two carriers.", "r²SCAN": {"crystal's_gap": 0.77, "in_the_perfect_crystal": "none found", "window": [0.08, 0.59], "at_the_core": {"0/−1": 0.5}, "binding_eV_with_the_Fermi_level_at_the_window's_ends": [0.92, 1.3]}, "HSE06": {"crystal's_gap": 1.15, "in_the_perfect_crystal": {"+2/+1": 0.22}, "window": [0.1, 0.98], "at_the_core": {"0/−1": 0.72}, "binding_eV_with_the_Fermi_level_at_the_window's_ends": [0.89, 1.65]}}, "by_place": {"about": "r²SCAN's binding at each unlike place that it relaxed, with the charge +1 there and in the perfect crystal.", "columns": ["x from the core's middle (Å)", "y", "the clean site's volume (% over the crystal's)", "nearest atoms", "binding (eV)"], "rows": [[-2.9, 0.9, 0.9, "10 Si at 2.61–3.08 Å", 0.92], [0.1, 1.1, 1.8, "7 Si at 2.48–2.68 Å", 0.84], [0.4, -0.8, -0.5, "8 Si at 2.46–2.92 Å", 0.77], [3.3, 1.4, 1.8, "10 Si at 2.48–3.03 Å", 0.73], [-0.3, 1.7, 3.9, "9 Si at 2.50–3.09 Å", 0.68], [2.6, -1.1, -1.6, "7 Si at 2.35–2.92 Å", 0.59], [2.8, -0.5, -0.5, "5 Si at 2.35–2.73 Å", 0.59], [2.9, 4.3, 3.8, "10 Si at 2.51–2.86 Å", 0.23]]}, "structures_in_r²SCAN": {"about": "Of the main states. Atoms are given in Å from the guest, with z along the line, and at the core y normal to {111}. The crystal's nearest neighbours are 2.36 Å apart. An interstitial's clean site is the six nearest atoms of the clean cell. A Löwdin charge depends on its basis, and suits only a comparison of the two places.", "clean_core": {"period_ang": 3.85, "in_7.70_ang_of_line": {"rings_of_3_4_5_or_7_atoms": {"5": 2, "7": 6}, "atoms_without_their_four_usual_neighbours": {}}, "shortest_and_longest_bonds_ang": {"Si–Si": [2.31, 2.45]}, "least_and_greatest_bond_angle_deg": [97, 134]}, "at_the_core": {"ang_from_the_core's_middle": 3.0, "side": "away from the extra half-plane (stretched)", "clean_site's_Voronoi_volume_percent_over_the_crystal's": 0.9, "electron's_potential_energy_at_the_clean_site_over_the_far_atoms'_eV": -0.11, "nearest_atoms": "10 Si at 2.61–3.08 Å", "host_atoms_that_moved_over_0.3_bonds": 2, "Lowdin_charge_e": 0.24, "moment_added_to_the_cell_muB": 0.0, "charge_correction_eV": 0.06, "atoms": ["Al 0.00 0.00 0.00", "Si -2.55 -0.55 -0.17", "Si 0.12 2.64 -0.20", "Si 2.09 -1.49 -0.70", "Si 2.15 -0.48 1.50", "Si 0.89 -0.55 -2.49", "Si -1.49 -1.43 1.89", "Si 1.43 1.85 1.68", "Si -2.21 1.86 -0.18", "Si -1.43 -1.27 -2.19", "Si 1.22 1.81 -2.17", "Si 0.72 -1.48 3.04", "Si 1.43 -3.72 -0.29"]}, "in_the_perfect_crystal": {"nearest_atoms": "10 Si at 2.48–2.77 Å", "host_atoms_that_moved_over_0.3_bonds": 0, "Lowdin_charge_e": 0.24, "moment_added_to_the_cell_muB": 0.0, "charge_correction_eV": 0.07, "atoms": ["Al 0.00 0.00 0.00", "Si 1.17 -0.83 2.02", "Si 1.17 -0.83 -2.02", "Si -2.34 -0.83 0.00", "Si 0.00 2.48 0.00", "Si -2.25 1.59 0.00", "Si 1.13 1.59 1.95", "Si -1.13 -1.60 1.95", "Si -1.13 -1.60 -1.95", "Si 1.13 1.59 -1.95", "Si 2.26 -1.60 0.00"]}}, "notes_on_the_results": {"doubts": ["With the guest taken out again, the dislocation relaxed up to 0.42 eV below the clean cell in r²SCAN. In every method such a fall is taken off the binding of each state whose core has changed in that way, which for the main one is 0.32 eV in r²SCAN, 0.33 eV in HSE06 and 0.33 eV in the dielectric-dependent r²SCAN hybrid. A state that is only about halfway there is unsure by the whole fall, and a level includes any difference between its two charges' falls."]}, "run_times": ["r²SCAN relaxation of the host alone in the dipole's cell, with a search for lower electronic states, in our DFT code (576 atoms): 340 s on 32 vCPUs (AMD EPYC).", "a search of a defect's sites and shapes, with the learned potential PET-MAD, 2 runs (576 atoms): 338 to 527 s each on 16 vCPUs (AMD EPYC).", "r²SCAN relaxation of the defect in the dipole's cell, with a search for lower electronic states, in our DFT code, 26 runs (577 atoms): 27 to 124 s each on one H100.", "relaxations with a learned potential, and not DFT, 14 runs (577 atoms): 8 to 21 s each on one shared H100.", "r²SCAN relaxation of the host after the guest has left, in the dipole's cell, with a search for lower electronic states, in our DFT code, 6 runs (576 atoms): 25 to 35 s each on one H100.", "HSE06 single point of the defect in the dipole's cell, with a search for lower electronic states, in our DFT code, 4 runs (577 atoms): 46 to 52 s each on one H100.", "HSE06 single point of the host alone in the dipole's cell, with a search for lower electronic states, in our DFT code (576 atoms): 47 s on one H200.", "HSE06 single point of the host after the guest has left, in the dipole's cell, with a search for lower electronic states, in our DFT code (576 atoms): 45 s on one H100.", "r²SCAN relaxation of carriers that the clean core traps, in the dipole's cell, with a search for lower electronic states, in our DFT code, 2 runs (576 atoms): 328 to 1,663 s each on 32 vCPUs (AMD EPYC).", "dielectric-dependent r²SCAN hybrid single point of the defect in the dipole's cell, with a search for lower electronic states, in our DFT code (577 atoms): 62 s on one H100.", "dielectric-dependent r²SCAN hybrid single point of the host alone in the dipole's cell, with a search for lower electronic states, in our DFT code (576 atoms): 59 s on one H200.", "dielectric-dependent r²SCAN hybrid single point of the host after the guest has left, in the dipole's cell, with a search for lower electronic states, in our DFT code (576 atoms): 61 s on one H100.", "r²SCAN relaxation of the host alone in the perfect supercell, with a search for lower electronic states, in our DFT code (576 atoms): 321 s on 32 vCPUs (AMD EPYC).", "r²SCAN relaxation of the defect in the perfect supercell, with a search for lower electronic states, in our DFT code, 13 runs (577 atoms): 308 to 3,006 s each on 32 vCPUs (AMD EPYC).", "HSE06 single point of the defect in the perfect supercell, with a search for lower electronic states, in our DFT code, 3 runs (577 atoms): 42 to 51 s each on one H200.", "HSE06 single point of the host alone in the perfect supercell, with a search for lower electronic states, in our DFT code (576 atoms): 47 s on one H100.", "dielectric-dependent r²SCAN hybrid single point of the defect in the perfect supercell, with a search for lower electronic states, in our DFT code (577 atoms): 55 s on one H200.", "dielectric-dependent r²SCAN hybrid single point of the host alone in the perfect supercell, with a search for lower electronic states, in our DFT code (576 atoms): 56 s on one H200."]}